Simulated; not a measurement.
{"formula": "BaPdScS3", "space_group": "Cmcm", "property": "relaxed structure and formation energy", "method": {"name": "r²SCAN", "program": "dft", "known_error": "On compounds other than oxides and halides in our tests, it missed measured formation enthalpies by 0.06 eV per atom and volumes by 1.6% on average. Its competing phases and elements may have used any of our builds. Put on one zero, their energies agreed within 0.13 meV per atom in nine of ten, but about one magnetic run in fifty ended in another state."}, "notes": ["A learned potential took the relaxation's first steps, and DFT finished it. No distortion of lower symmetry was looked for, except any that an order of spins or orbitals brings, so the crystal may be unstable against one.", "The hull is built from a list of measured and predicted phases of these elements, in the same method. Most of those were relaxed by a learned potential and then loosely by DFT, which in a few left the potential's cell as it was.", "In our tests the cohesive energies of 22 transition metals missed by 0.4 eV per atom on average, and a compound carries its elements' errors in proportion.", "The states at the Fermi level are averaged over about 0.1 eV.", "A label such as S1 counts that element's sites, in the structure's order.", "Our list of phases has no other structure of this formula, so none was compared."], "values": {"formation_energy_eV_per_atom": -1.732, "energy_above_hull_meV_per_atom": 119, "cohesive_energy_eV_per_atom": 4.9, "band_gap_eV": 0.0, "states_at_fermi_level_per_eV_per_atom": 0.6, "unenhanced_sommerfeld_coefficient_mJ_per_K2_per_mol_of_atoms": 1.42, "density_g_per_cm3": 4.86, "volume_Å3_per_atom": 21.91, "magnetic_order": "none", "dimensions_of_bonding": 3, "is_polar": false, "nearest_neighbours_Å": {"Pd–S": 2.35, "Sc–S": 2.65, "Ba–S": 3.13}, "neighbours": {"Ba": "8 S (2 at 3.13, 4 at 3.24 and 2 at 3.38 Å)", "Pd": "4 S (2 at 2.35 and 2 at 2.44 Å) and 4 Sc at 3.16 Å [PdS₄ tetrahedron]", "Sc": "6 S (2 at 2.65 and 4 at 2.67 Å) and 4 Pd at 3.16 Å [ScS₆ octahedron, angles 86 to 94°]", "S1": "2 Pd at 2.35 Å (111° apart), 2 Sc at 2.65 Å and 2 Ba at 3.13 Å", "S2": "1 Pd at 2.44 Å, 2 Sc at 2.67 Å and 3 Ba (2 at 3.24 and 1 at 3.38 Å)"}, "shortest_distances_of_other_pairs_Å": {"Ba–Pd": 3.65, "Ba–Ba": 3.86, "Pd–Pd": 3.86, "Sc–Sc": 3.86}, "lowest_mixture_of_other_formulas": [{"formula": "Ba3Sc2S6", "space_group": "R-3c", "share_of_atoms": 0.458, "formation_energy_eV_per_atom": -2.383, "structure_is_from": "our own calculations"}, {"formula": "BaSc2S4", "space_group": "Pnma", "share_of_atoms": 0.292, "formation_energy_eV_per_atom": -2.314, "structure_is_by_analogy": true}, {"formula": "Pd16S7", "space_group": "I-43m", "share_of_atoms": 0.213, "formation_energy_eV_per_atom": -0.315, "structure_is_from": "the Materials Project"}, {"formula": "PdS", "space_group": "P4_2/m", "share_of_atoms": 0.037, "formation_energy_eV_per_atom": -0.467, "structure_is_from": "the Materials Project"}], "energy_above_that_mixture_meV_per_atom": 119}, "structure": {"cell": {"a": 3.865, "b": 13.785, "c": 9.87}, "sites": [["Ba", "4c", 0, 0.2511, 0.25], ["Pd", "4c", 0, 0.5267, 0.25], ["Sc", "4a", 0, 0, 0], ["S", "4c", 0, 0.9295, 0.25], ["S", "8f", 0, 0.3709, 0.5483]], "relaxed_in": "r²SCAN", "before_relaxation": {"source": "a calculated one from the Open Quantum Materials Database", "space_group": "Cmcm", "cell": {"a": 3.897, "b": 13.827, "c": 9.856}, "sites": [["Ba", "4c", 0, 0.2502, 0.25], ["Pd", "4c", 0, 0.5275, 0.25], ["Sc", "4a", 0, 0, 0], ["S", "4c", 0, 0.9286, 0.25], ["S", "8f", 0, 0.371, 0.5474]]}}, "notes_on_the_results": {"notes": ["Through its 8 S, Ba shares faces with 2 Ba, edges with 4 Ba, 3 Pd and 6 Sc, and corners with 4 Pd and 4 Sc. Through its 4 S, Pd shares edges with 3 Ba and 4 Sc, and corners with 4 Ba and 2 Pd (Pd–S–Pd 111°). Through its 6 S, Sc shares edges with 6 Ba, 4 Pd and 2 Sc, and corners with 4 Ba and 2 Sc (Sc–S–Sc 137°).", "The formation energy is relative to bcc Ba, fcc Pd (ferromagnetic in r²SCAN, unlike the real metal; the moments lower that metal by about 10 meV per Pd atom), hcp Sc (ferromagnetic in r²SCAN, unlike the real metal; the moments lower that metal by about 40 meV per Sc atom) and orthorhombic S₈.", "No lower state came from starting with parallel or opposed spins. The first, coarse run had moments, which died in the relaxation."]}, "run_times": {"relaxation_and_ground_state": ["The learned potential PET-MAD, first guess at the structure, which DFT may not use (12 atoms): 14 s on 4 vCPUs (AMD EPYC).", "r²SCAN single point, 6 runs (12 atoms): from 12 s (144 k-points, light settings) to 91 s (144 k-points, spin-polarised, light settings) on 4 vCPUs, summing to 4.2 min.", "r²SCAN single point, 5 runs: from 7 s (12 atoms, 432 k-points) to 23 s (24 atoms, 72 k-points, spin-polarised, light settings) on 16 vCPUs (AMD EPYC), summing to 96 s.", "r²SCAN relaxation, 2 runs (12 atoms, 160 k-points, spin-polarised, 6 steps): 15 to 38 s each on 16 vCPUs (AMD EPYC).", "r²SCAN single point with band energies (12 atoms, 160 k-points, bands at 168 k-points): 15 s on 16 vCPUs (AMD EPYC).", "Together these used 61 vCPU-minutes."]}}